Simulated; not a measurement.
{"formula": "NdTmS3", "space_group": "P2_1/m", "property": "elastic stiffness", "method": {"name": "r²SCAN, from the stresses under strains of about 1% with the atoms relaxed, at 0 K", "program": "our DFT code", "known_error": "In our tests of r²SCAN on semiconductors and insulators without moments, the bulk modulus was typically 6% from the measured one (167 crystals), and the shear modulus 4%, mostly too high (57)."}, "notes": ["The constants are the independent ones, in Voigt's notation, with x along a and y in the plane of a and b.", "The first three moduli are a polycrystal's, as Hill's means of Reuss's and Voigt's bounds, and they give the sound speeds and the Debye temperature. The hydrostatic bulk modulus is a single crystal's, in the limit of zero pressure. The minimum conductivity is Cahill's estimate of what vibrations alone would carry in the same solid fully disordered, at high temperature, and isn't the crystal's.", "An elastically stable crystal can still have unstable vibrations.", "With 4f held in the core, any softening from those electrons' order or their response to a strain is left out. In our tests on 19 such crystals of trivalent lanthanides, eight of them elements, the bulk modulus was typically 4% from the measured one.", "The remaining notes are on the crystal's structure and ground state.", "A real form can lie above another if it is made at high pressure or temperature. DFT can also misrank two forms, as r²SCAN puts rutile above anatase, and hcp Co above bcc.", "Nd and Tm are calculated as trivalent, with their 4f electrons held in the core, so those moments and levels are left out. Their PAW files are pslibrary's, regenerated with an added f projector that was set by agreement with VASP.", "Tm's empty 4f level may really lie below the conduction band, and narrow the gap."], "structure": {"cell": {"a": 10.987, "b": 3.937, "c": 21.419, "beta": 101.37}, "sites": [["Nd", "2e", 0.0888, 0.25, 0.3631], ["Nd", "2e", 0.2015, 0.25, 0.0372], ["Nd", "2e", 0.307, 0.25, 0.2332], ["Nd", "2e", 0.6953, 0.25, 0.2663], ["Tm", "2e", 0.031, 0.25, 0.8514], ["Tm", "2e", 0.1805, 0.25, 0.5456], ["Tm", "2e", 0.4466, 0.25, 0.9165], ["Tm", "2e", 0.5226, 0.25, 0.5876], ["S", "2e", 0.0363, 0.25, 0.2289], ["S", "2e", 0.1267, 0.25, 0.663], ["S", "2e", 0.2549, 0.25, 0.8235], ["S", "2e", 0.364, 0.25, 0.4645], ["S", "2e", 0.4533, 0.25, 0.1344], ["S", "2e", 0.4955, 0.25, 0.7198], ["S", "2e", 0.6434, 0.25, 0.0139], ["S", "2e", 0.6575, 0.25, 0.4013], ["S", "2e", 0.7486, 0.25, 0.6731], ["S", "2e", 0.7964, 0.25, 0.865], ["S", "2e", 0.9152, 0.25, 0.537], ["S", "2e", 0.9417, 0.25, 0.0554]], "relaxed_in": "r²SCAN", "starting_structure": "a calculated one from the Materials Project"}, "values": {"bulk_modulus_GPa": 83.6, "shear_modulus_GPa": 41.6, "young_modulus_GPa": 107, "poisson_ratio": 0.29, "elastically_stable": true, "elastic_constants_GPa": {"C11": 136, "C12": 51.8, "C13": 56.2, "C22": 158, "C23": 54.9, "C33": 136, "C44": 49.8, "C55": 33.7, "C66": 38.5, "C15": -6.3, "C25": -4.5, "C35": -1.7, "C46": -3.5}, "density_g_per_cm3": 5.99, "hydrostatic_bulk_modulus_GPa": 83.2, "bulk_modulus_bounds_GPa": [83.2, 84.0], "shear_modulus_bounds_GPa": [41.0, 42.2], "universal_anisotropy_index": 0.16, "bulk_over_shear_modulus": 2.01, "young_moduli_along_x_y_z_GPa": [106, 129, 105], "linear_compressibilities_along_x_y_z_per_TPa": [4.36, 3.48, 4.16], "longitudinal_sound_speed_km_per_s": 4.82, "transverse_sound_speed_km_per_s": 2.64, "mean_sound_speed_km_per_s": 2.94, "debye_temperature_K": 309, "minimum_lattice_thermal_conductivity_W_per_m_K": 0.7}, "ground_state": {"method": "r²SCAN", "program": "our DFT code", "energy_above_hull_meV_per_atom": 8, "magnetic_order_without_4f_moments": "none"}, "notes_on_the_results": {"notes": ["The remaining notes are on the crystal's structure and ground state.", "The crystal lies 8 meV per atom above another structure of this formula, one built by analogy with a form of NdLuS₃, in space group Cmcm.", "At its size, the gap in r²SCAN is typically 20 to 40% too narrow, by our tests, and can be under half the real one."]}, "run_times": {"this_property": ["Our DFT code, r²SCAN relaxation in a fixed cell for the elastic constants, 9 runs (40 atoms, 72 k-points): from 58 s (5 steps) to 3.7 min (6 steps) on 16 vCPUs, summing to 18 min."]}}